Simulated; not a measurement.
{"material": "amorphous SiO₂/largely crystalline HfO₂ with an oxide layer of Ac", "family": "dipole layers between amorphous silica and largely crystalline hafnia", "design": {"dopant": "Ac", "codopant": null, "share": 50}, "added_cations_1e14_per_cm2": {"Ac": 7.26}, "method": "Learned potentials made this structure. NEP89 quenched the two films, and PET-MAD relaxed them, and then, with every mass set to 25 u, melted the middle of the stack at 5000 K, held it at 3200 K for 4.5 ps, cooled it to 1400 K in 9 ps and then to 100 K, and relaxed it. r²SCAN at 500 eV (PAW, Γ point, dipole correction) then relaxed it for up to 12 steps, towards 0.12 eV/Å. Atoms tagged 0 stayed where the potentials put them, and those tagged 2 moved as one body. The undoped stacks' and crystalline oxides' values were calculated beforehand in the DFT code, with the same PAW files. A threshold shift is the vacuum step of a blank, which is the same stack with a layer of HfO₂, less this stack's.", "check_against_measurements": "This method missed its check: for six elements, differences between mean shifts were 0.32 V off, where 0.25 was allowed and predicting no change gives 0.44. That supports a large change's direction, and not its size. The other quantities are unchecked. No measured shift was compared for Ac.", "limits": "There is no silicon channel, gate metal or fixed charge, and the layer was put at the interface by hand. The potentials have no explicit long-range electrostatics. PET-MAD's energies favour large dipoles more than r²SCAN's do, so it probably exaggerates differences between layers. The slab's free faces can set its gap. The melt's height is fixed by an assumed volume for each oxide, which the added thickness mostly repeats.", "note": "This is one small glass. Its step scatters from glass to glass by 0.6 to 1.2 V, depending on the layer, so only the mean of many is a prediction. A state's shares are as the DFT code divides it among the atoms, and another division would give other shares.", "zero_of_the_shifts": "The blank only adds HfO₂ to HfO₂, which should shift nothing, yet its vacuum step lies 0.26 ± 0.05 V from that of the stack with no layer, for an unknown cause. So the zero of these shifts is unsure by about that much, and those from the blank were mostly more negative than the measured ones.", "threshold_shift_of_all_cells_V": {"mean": -0.705, "standard_error": 0.076, "cells": 128, "mean_from_the_stack_with_no_layer": -0.44}, "r2SCAN": {"vacuum_step_hafnia_less_silica_eV": -0.535, "slab_gap_eV": 3.695, "highest_filled_state_shares": {"Si": 0.0, "O": 0.95, "Hf": 0.02, "Ac": 0.03}, "lowest_empty_state_shares": {"Si": 0.0, "O": 0.51, "Hf": 0.49, "Ac": 0.01}, "threshold_shift_V": -0.625, "largest_force_left_eV_per_angstrom": 0.845, "dopants": {"Ac": {"effective_coordination_number": 5.92, "oxygen_bond_angstrom": 2.552, "share_of_its_oxygens_on_Si": 0.48, "share_of_its_oxygens_on_Hf": 0.58}}, "Si_O_Si_bridges": 42, "oxygens_on_one_Si": 12, "O_O_bonds": 0}, "structure_from_the_learned_potentials": {"cell_angstrom": [10.5, 10.5, 30.0], "elements": "Si Si O O Si O Si O Si Si O O O O O O Si O O Si O O Si O O O O O Si O O O O Si O O Si Si O O Si O Si Si O O Si Si O O O O O O Si O O O O O O O Si O O Si O Si Si O O Si O O O O O O Hf O Hf O O O Hf O O O O O O O Hf O O Hf O O O Hf O Hf Hf Hf Hf O Hf O Hf Hf O Hf O O O O O Hf O O Hf Hf O O Hf Hf O O O O O O O O O Hf Hf O O O Hf O Hf Hf O Ac O Ac Ac O O O O Ac Ac O O Ac O Ac O Ac O O", "tags": "01010000111000011101111001001111111001100001110001010110001110011110111022211112211121111122122211112122122121122121211221212111121112221121111211111111111111111111", "positions_angstrom": [[4.026, 0.804, 6.117], [7.863, 3.749, 11.937], [7.85, 9.579, 5.271], [7.536, 7.086, 9.753], [6.425, 9.243, 6.029], [7.815, 1.216, 8.485], [9.622, 6.257, 5.946], [5.628, 2.714, 8.764], [4.276, 7.332, 11.069], [2.796, 2.663, 10.913], [1.367, 3.287, 11.43], [0.784, 2.546, 5.426], [5.471, 4.987, 5.477], [0.204, 5.222, 5.246], [9.85, 6.064, 7.565], [4.984, 7.305, 9.587], [6.793, 1.936, 9.581], [1.944, 9.762, 9.336], [6.724, 6.075, 7.538], [6.255, 6.401, 9.055], [10.254, 4.252, 9.557], [3.623, 3.874, 10.188], [10.397, 3.113, 10.718], [9.876, 7.841, 5.599], [8.093, 5.905, 5.437], [3.742, 8.863, 11.164], [2.8, 4.302, 5.365], [1.184, 4.244, 7.439], [9.295, 6.276, 12.349], [6.108, 0.825, 10.576], [1.327, 6.368, 9.255], [2.449, 1.737, 9.588], [6.86, 3.394, 13.128], [4.737, 4.006, 9.046], [5.832, 5.002, 9.708], [3.598, 0.368, 7.65], [8.024, 10.09, 8.394], [1.41, 6.7, 10.834], [5.098, 6.93, 12.408], [4.524, 2.376, 5.961], [1.084, 0.961, 5.729], [5.212, 10.276, 5.645], [9.383, 9.387, 5.841], [7.806, 8.278, 10.766], [9.472, 3.333, 12.135], [3.572, 2.382, 12.302], [1.238, 4.073, 5.827], [2.177, 0.593, 8.439], [4.113, 4.438, 7.618], [6.603, 8.945, 11.598], [6.049, 7.687, 5.63], [2.945, 6.373, 11.234], [2.629, 0.649, 5.249], [8.417, 9.517, 9.889], [6.358, 0.047, 11.996], [6.734, 9.429, 7.631], [9.28, 9.691, 7.446], [1.032, 0.646, 7.317], [7.55, 3.016, 10.52], [10.139, 1.593, 10.349], [1.156, 8.272, 11.18], [10.432, 10.447, 5.148], [4.257, 4.004, 6.06], [7.69, 0.628, 12.711], [8.053, 5.375, 11.787], [2.272, 9.462, 10.885], [1.937, 0.107, 11.927], [0.467, 5.274, 8.459], [10.278, 0.693, 15.661], [8.924, 7.828, 11.867], [0.466, 0.54, 14.185], [6.55, 6.152, 5.944], [5.458, 9.916, 24.04], [7.924, 8.496, 22.698], [2.909, 10.039, 24.154], [9.496, 9.827, 16.144], [1.951, 2.768, 20.444], [0.266, 1.273, 22.21], [3.7, 1.667, 20.336], [10.432, 10.067, 24.196], [9.76, 1.493, 23.844], [0.853, 7.37, 17.435], [0.248, 8.316, 22.158], [7.701, 6.621, 20.754], [9.527, 4.83, 23.711], [1.022, 0.879, 16.696], [7.904, 5.243, 18.444], [5.219, 8.605, 21.869], [9.479, 0.951, 18.696], [0.069, 4.957, 22.002], [3.02, 6.697, 24.081], [7.948, 4.645, 22.527], [7.647, 1.169, 19.246], [0.524, 3.156, 23.99], [8.393, 6.522, 24.171], [6.68, 10.101, 22.47], [8.369, 6.661, 16.241], [2.717, 4.214, 17.525], [5.293, 5.318, 21.937], [5.296, 8.176, 14.084], [5.488, 1.44, 22.235], [3.693, 8.623, 20.247], [4.163, 8.379, 23.592], [1.853, 3.152, 22.464], [7.898, 8.625, 16.544], [2.676, 8.406, 22.178], [1.565, 10.102, 22.547], [6.903, 9.045, 14.911], [4.215, 1.193, 23.844], [4.856, 10.48, 17.808], [7.396, 10.017, 20.482], [9.585, 8.172, 23.748], [0.333, 6.582, 24.052], [3.479, 8.933, 18.184], [2.754, 4.944, 22.237], [5.237, 7.242, 19.803], [5.741, 1.883, 24.852], [4.32, 5.431, 20.084], [6.075, 1.834, 18.038], [8.611, 3.102, 24.552], [6.889, 6.471, 22.654], [7.095, 8.161, 19.477], [7.999, 1.012, 23.123], [3.874, 2.81, 15.353], [4.283, 5.08, 23.746], [9.802, 6.121, 17.658], [3.564, 8.593, 14.789], [8.91, 8.055, 18.533], [2.742, 6.693, 20.263], [3.439, 3.157, 23.915], [2.062, 10.056, 20.44], [3.438, 1.531, 18.263], [6.947, 9.944, 17.949], [5.512, 6.909, 24.028], [2.693, 1.288, 22.323], [1.647, 6.606, 22.483], [8.636, 4.764, 20.334], [4.759, 10.427, 19.95], [5.971, 4.435, 24.532], [6.136, 3.866, 16.066], [4.446, 3.215, 17.302], [4.898, 0.374, 15.916], [6.619, 5.664, 16.891], [6.8, 2.95, 23.613], [5.211, 10.41, 13.121], [0.548, 9.566, 18.526], [4.963, 5.218, 18.062], [4.508, 4.466, 13.677], [6.886, 1.607, 15.004], [10.473, 4.603, 16.593], [0.253, 5.927, 11.645], [2.49, 5.403, 14.578], [9.237, 1.932, 15.539], [3.02, 6.686, 16.597], [9.978, 0.031, 12.054], [5.398, 6.48, 15.218], [6.38, 7.608, 17.594], [3.087, 0.605, 14.248], [9.558, 6.026, 13.878], [0.868, 2.931, 18.287], [8.046, 2.897, 20.226], [0.474, 4.252, 14.371], [10.306, 4.997, 19.309], [4.543, 3.393, 19.992]]}, "structure_after_r2SCAN": {"cell_angstrom": [10.5, 10.5, 30.0], "elements": "Si Si O O Si O Si O Si Si O O O O O O Si O O Si O O Si O O O O O Si O O O O Si O O Si Si O O Si O Si Si O O Si Si O O O O O O Si O O O O O O O Si O O Si O Si Si O O Si O O O O O O Hf O Hf O O O Hf O O O O O O O Hf O O Hf O O O Hf O Hf Hf Hf Hf O Hf O Hf Hf O Hf O O O O O Hf O O Hf Hf O O Hf Hf O O O O O O O O O Hf Hf O O O Hf O Hf Hf O Ac O Ac Ac O O O O Ac Ac O O Ac O Ac O Ac O O", "tags": "01010000111000011101111001001111111001100001110001010110001110011110111022211112211121111122122211112122122121122121211221212111121112221121111211111111111111111111", "positions_angstrom": [[4.026, 0.804, 6.117], [7.926, 3.792, 11.79], [7.85, 9.579, 5.271], [7.477, 7.184, 9.712], [6.425, 9.243, 6.029], [7.815, 1.216, 8.485], [9.622, 6.257, 5.946], [5.628, 2.714, 8.764], [4.273, 7.35, 10.926], [2.822, 2.693, 10.868], [1.386, 3.32, 11.333], [0.784, 2.546, 5.426], [5.471, 4.987, 5.477], [0.204, 5.222, 5.246], [9.85, 6.064, 7.565], [4.921, 7.316, 9.417], [6.81, 1.95, 9.544], [1.925, 9.774, 9.325], [6.724, 6.075, 7.538], [6.238, 6.432, 9.031], [10.24, 4.255, 9.519], [3.629, 3.915, 10.151], [10.424, 3.075, 10.629], [9.876, 7.841, 5.599], [8.093, 5.905, 5.437], [3.762, 8.879, 11.057], [2.8, 4.302, 5.365], [1.184, 4.244, 7.439], [9.277, 6.245, 12.258], [6.125, 0.843, 10.514], [1.294, 6.402, 9.233], [2.5, 1.754, 9.547], [6.926, 3.492, 12.985], [4.758, 4.019, 9.039], [5.842, 5.031, 9.699], [3.598, 0.368, 7.65], [8.024, 10.09, 8.394], [1.427, 6.717, 10.817], [5.184, 6.963, 12.192], [4.524, 2.376, 5.961], [1.084, 0.961, 5.729], [5.212, 10.276, 5.645], [9.383, 9.387, 5.841], [7.821, 8.316, 10.765], [9.497, 3.322, 12.014], [3.604, 2.448, 12.248], [1.238, 4.073, 5.827], [2.177, 0.593, 8.439], [4.113, 4.438, 7.618], [6.684, 9.026, 11.653], [6.049, 7.687, 5.63], [2.971, 6.384, 11.131], [2.629, 0.649, 5.249], [8.428, 9.544, 9.881], [6.408, 0.154, 11.963], [6.734, 9.429, 7.631], [9.28, 9.691, 7.446], [1.032, 0.646, 7.317], [7.591, 3.057, 10.393], [10.202, 1.557, 10.244], [1.174, 8.281, 11.179], [10.432, 10.447, 5.148], [4.257, 4.004, 6.06], [7.713, 0.783, 12.663], [8.107, 5.394, 11.521], [2.282, 9.473, 10.87], [1.965, 0.116, 11.911], [0.467, 5.274, 8.459], [10.435, 1.238, 15.419], [8.962, 7.812, 11.81], [0.541, 1.314, 13.902], [6.55, 6.152, 5.944], [5.587, 10.261, 23.636], [8.053, 8.842, 22.293], [3.038, 10.385, 23.749], [9.346, 10.505, 15.494], [2.162, 3.119, 20.071], [0.387, 1.628, 21.803], [3.891, 1.945, 20.011], [10.56, 10.412, 23.792], [9.889, 1.838, 23.439], [0.943, 7.9, 17.049], [0.367, 8.667, 21.747], [7.848, 6.966, 20.348], [9.656, 5.175, 23.306], [1.233, 1.023, 16.378], [8.151, 5.586, 17.993], [5.376, 8.916, 21.49], [9.641, 1.317, 18.305], [0.211, 5.297, 21.625], [3.149, 7.042, 23.677], [8.077, 4.99, 22.122], [7.834, 1.51, 18.891], [0.653, 3.501, 23.586], [8.522, 6.868, 23.767], [6.809, 10.446, 22.066], [8.601, 7.08, 15.873], [3.133, 4.844, 17.993], [5.382, 5.659, 21.523], [5.328, 8.354, 13.784], [5.617, 1.786, 21.83], [3.861, 8.884, 19.863], [4.292, 8.724, 23.187], [1.982, 3.497, 22.06], [8.037, 8.996, 16.18], [2.805, 8.751, 21.773], [1.694, 10.448, 22.143], [6.992, 9.094, 14.567], [4.344, 1.538, 23.44], [4.991, 10.778, 17.475], [7.578, 10.356, 20.114], [9.714, 8.517, 23.344], [0.462, 6.928, 23.648], [3.618, 9.284, 17.834], [2.882, 5.289, 21.832], [5.332, 7.533, 19.414], [5.87, 2.228, 24.448], [4.332, 5.667, 19.55], [6.302, 2.19, 17.638], [8.74, 3.448, 24.148], [7.018, 6.816, 22.249], [7.214, 8.494, 19.087], [8.128, 1.358, 22.718], [3.752, 3.233, 15.405], [4.412, 5.425, 23.341], [10.007, 6.537, 17.274], [3.617, 8.812, 14.536], [9.056, 8.436, 18.177], [2.821, 7.059, 19.905], [3.568, 3.502, 23.51], [2.281, 10.463, 20.098], [3.647, 1.854, 17.954], [7.091, 10.302, 17.578], [5.641, 7.254, 23.623], [2.822, 1.633, 21.918], [1.776, 6.952, 22.078], [8.759, 5.114, 19.891], [4.978, 10.722, 19.598], [6.1, 4.781, 24.128], [6.314, 4.148, 15.741], [4.748, 3.59, 17.184], [5.144, 0.687, 15.59], [6.825, 6.024, 16.434], [6.929, 3.295, 23.208], [5.144, 10.518, 12.911], [0.722, 9.937, 18.303], [5.412, 5.527, 17.763], [4.674, 4.656, 13.514], [7.204, 1.94, 15.017], [11.128, 5.23, 16.266], [0.297, 5.935, 11.658], [2.632, 5.657, 14.21], [9.642, 2.635, 15.627], [3.001, 6.948, 16.232], [10.004, 0.101, 12.095], [5.454, 6.687, 14.943], [6.576, 7.947, 17.223], [3.157, 0.845, 14.183], [9.403, 5.835, 13.756], [1.107, 3.374, 17.917], [8.177, 3.24, 19.834], [0.7, 4.302, 14.03], [10.473, 5.378, 18.944], [4.839, 3.633, 19.646]]}, "run_times": ["melt and quench of 2 cells with the learned potential PET-MAD, 64 runs (164 atoms): 2,915 to 5,634 s each on 4 vCPUs (AMD EPYC, Intel Xeon).", "r²SCAN relaxation, 128 runs (164 atoms): 361 to 2,056 s each on 16 vCPUs (AMD EPYC, Intel Xeon).", "HSE06 single point, 4 runs (164 atoms): 862 to 1,192 s each on 16 vCPUs (AMD EPYC)."]}